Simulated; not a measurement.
{"formula": "Mo3Si", "space_group": "Pm-3n", "property": "the elastic constants, and the bulk, shear and Young's moduli", "method": {"name": "small strains, starting from the crystal as relaxed in rev-vdW-DF2", "program": "VASP 6.6.1", "run_in": "rev-vdW-DF2", "as_run": ["VASP strained the relaxed crystal, in rev-vdW-DF2."], "in_general": "The cell is strained slightly along each independent direction, its atoms are relaxed, and the elastic constants are read from the stresses, in the ground state's own method and magnetic order. The moduli are Hill's means for a dense polycrystal at 0 K. They say how a perfect crystal gives at first, and nothing of when it yields or breaks. Our DFT code, VASP or ABINIT gives the forces and stresses, and our own scripts fit the constants to them. Outside our DFT code they also relax the atoms, and they correct VASP's stress for its cutoff."}, "notes": ["VASP strained the relaxed crystal, in rev-vdW-DF2."], "structure": {"cell": {"a": 4.89}, "sites": [["Mo", "6c", 0.25, 0, 0.5], ["Si", "2a", 0, 0, 0]], "relaxed_in": "rev-vdW-DF2", "starting_structure": "a measured one from the Crystallography Open Database"}, "values": {"bulk_modulus_in_GPa": 256, "shear_modulus_in_GPa": 131, "Young's_modulus_in_GPa": 336}, "notes_on_the_results": {"notes": ["Elastic constants in GPa (atoms relaxed under strains of about 2%): C₁₁ = 480, C₁₂ = 145, C₄₄ = 111.", "A polycrystal, by Hill's mean: bulk modulus 256 GPa, shear modulus 131 GPa, Young's modulus 336 GPa, Poisson's ratio 0.28."]}, "run_times": {"this_calculation": ["The learned potential PET-OMat, finite-difference Hessian to precondition DFT's relaxation, 2 runs (8 atoms): 10 s each on 4 vCPUs (AMD EPYC).", "VASP, rev-vdW-DF2 relaxation in a fixed cell for the elastic constants, 2 runs (8 atoms, 14×14×14 k-mesh, 3 steps): 13 to 14 min each on 16 vCPUs.", "Together these used 7.1 vCPU-hours."]}}